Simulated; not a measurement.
{"formula": "Ge2SeS", "space_group": "Pmc2_1", "property": "electronic permittivity and Born charges", "method": {"name": "HSE06 perturbation theory, with the ions held, on the structure from r²SCAN+rVV10", "program": "dft", "known_error": "In our tests of HSE06 on 19 crystals without moments, the electronic permittivity was typically 2% from the measured one, and at worst 35% too low."}, "notes": ["Those differ slightly, which adds to the error of any difference between the runs, and can by itself fail a check.", "The indices and the reflectance, at normal incidence, hold well below the gap and above the vibrations, and the polarisability is by Clausius and Mossotti's relation. A single permittivity is a mean over directions, and the single index and the reflectance follow from the mean electronic permittivity. The principal indices are listed lowest first, and the birefringence is their spread.", "Tensors have x along a and y in the plane of a and b, and a Born tensor is that of the atom at its site's listed position, with a row for each direction of the field. An element's sites are numbered in the structure's order.", "The structure's stability wasn't tested in HSE06.", "The remaining notes are on the crystal's structure and ground state.", "The gap in r²SCAN+rVV10 is typically 20 to 30% too narrow, by our tests."], "caution": "Some of these results are doubtful; see the notes after them.", "values": {"electronic_permittivity": 11.4, "refractive_index": 3.37, "principal_refractive_indices": [3.321, 3.339, 3.452], "birefringence": 0.131, "reflectance_below_the_gap": 0.294, "electronic_polarisability_Å3_per_formula_unit": 16.6, "electronic_permittivity_tensor": [[11.9, 0, 0], [0, 11.0, 0], [0, 0, 11.2]], "born_charges_e": [{"site": "Ge1", "mean": 2.82, "tensor": [[3.08, 0, 0], [0, 2.24, -1.01], [0, -0.09, 3.13]]}, {"site": "Ge2", "mean": 2.72, "tensor": [[3.0, 0, 0], [0, 2.86, -0.67], [0, 0.23, 2.3]]}, {"site": "Se", "mean": -2.74, "tensor": [[-2.83, 0, 0], [0, -2.68, 1.02], [0, 0.7, -2.71]]}, {"site": "S", "mean": -2.8, "tensor": [[-3.25, 0, 0], [0, -2.42, 0.9], [0, 0.84, -2.72]]}]}, "structure": {"cell": {"a": 3.703, "b": 4.499, "c": 10.748}, "sites": [["Ge", "2a", 0, 0.1086, 0], ["Ge", "2b", 0.5, 0.3558, 0.2485], ["Se", "2a", 0, 0.2617, 0.7685], ["S", "2b", 0.5, 0.2392, 0.4682]], "relaxed_in": "r²SCAN+rVV10", "starting_structure": "a calculated one from the Materials Project"}, "ground_state": {"method": "r²SCAN+rVV10", "program": "dft", "energy_above_hull_meV_per_atom": 31, "magnetic_order": "none"}, "notes_on_the_results": {"notes": ["The field's k-mesh was a little too coarse. So HSE06's response is corrected by two thirds of the change that r²SCAN shows from that mesh to a converged one, since HSE06's electronic permittivity changed by about that share in our tests. Uncorrected, the mean electronic permittivity is 11.23.", "Light that passes straight through the layers has indices of 3.321 and 3.452, which differ by 0.131.", "Where the gap without exact exchange is narrow or closed, as it is here, HSE06's electronic permittivity can be far off."]}, "run_times": {"this_property": ["HSE06 single point (8 atoms, 48 k-points): 20 s on 16 vCPUs (AMD EPYC).", "HSE06 DFPT permittivity and Born charges with their ground state (8 atoms, 48 k-points): 14 min on 16 vCPUs (AMD EPYC).", "HSE06 DFPT permittivity and Born charges with their ground state (8 atoms, 216 k-points): 35 min on 32 vCPUs (AMD EPYC).", "r²SCAN DFPT permittivity and Born charges with their ground state (8 atoms, 48 k-points): 2.1 min on 4 vCPUs (AMD EPYC).", "r²SCAN DFPT permittivity and Born charges with their ground state (8 atoms, 216 k-points): 2.6 min on 16 vCPUs (AMD EPYC).", "r²SCAN DFPT permittivity and Born charges with their ground state (8 atoms, 120 k-points, 360-point k-mesh for the density and further k-points of its own for the field's response): 6.0 min on 4 vCPUs (Intel Xeon Platinum 8488C).", "Together these used 23 vCPU-hours."]}}